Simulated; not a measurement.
{"formula": "TaMoRh6", "space_group": "P4/mmm", "property": "plasma frequency and Fermi velocity", "method": {"name": "r²SCAN", "program": "The DFT code and BoltzTraP2 26.3.1", "known_error": "In our tests on 28 metals, its plasma frequencies missed the measured ones by 13% in the median and were mostly too high, most of all in the magnets Fe and FeSn, at 1.7 and 2.6 times the measured."}, "notes": ["BoltzTraP2 interpolated the bands from 2873 irreducible k-points. The sums over the Fermi surface are at 300 K, without spin–orbit coupling. The plasma frequency is Drude's, unscreened. All electrons are taken to have one mean free path λ, which isn't calculated. Correlations that make electrons heavier are left out."], "values": {"plasma_frequency_eV": 5.23, "rms_fermi_velocity_1e5_m_per_s": 5.15, "resistivity_times_mean_free_path_1e-16_ohm_m2": 9.85, "lowest_plasma_frequency_eV": 5.01, "highest_plasma_frequency_eV": 5.33, "resistivity_times_mean_free_path_along_best_axis_1e-16_ohm_m2": 9.58, "resistivity_times_mean_free_path_along_worst_axis_1e-16_ohm_m2": 10.4}, "structure": {"cell": {"a": 5.442, "c": 3.845}, "sites": [["Ta", "1a", 0, 0, 0], ["Mo", "1c", 0.5, 0.5, 0], ["Rh", "2f", 0, 0.5, 0], ["Rh", "4k", 0.2536, 0.2536, 0.5]], "relaxed_in": "r²SCAN", "starting_structure": "a calculated one from the Alexandria database"}, "ground_state": {"method": "r²SCAN", "program": "dft", "energy_above_hull_meV_per_atom": 28, "magnetic_order": "none"}, "notes_on_the_results": {"notes": ["The plasma frequency is 5.33 eV in the ab plane and 5.01 along c, with a root mean square of 5.23. On their own k-mesh, these sums have 0.56 states per eV and atom at the Fermi level.", "The resistivity times λ is 9.58 × 10⁻¹⁶ Ω m² in the ab plane and 10.4 along c, with a harmonic mean of 9.85."]}, "run_times": {"this_property": ["r²SCAN single point with band energies, 2 runs (8 atoms, 350 k-points): 26 s (bands at 80 k-points) and 33 s (bands at 180 k-points) on 4 vCPUs (Intel Xeon).", "r²SCAN single point with band energies, 9 runs (8 atoms, 350 k-points): from 8 s (bands at 440 k-points) to 27 s (bands at 958 k-points) on 16 vCPUs, summing to 2.3 min.", "BoltzTraP2, band interpolation and Boltzmann transport, 5 runs (8 atoms, 9 bands): from 8 s (80 irreducible k-points) to 60 s (2,873 irreducible k-points) on 4 vCPUs (AMD EPYC), summing to 1.9 min.", "Together these used 48 vCPU-minutes."]}}